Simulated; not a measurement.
{"formula": "Y4FeAg", "space_group": "C2/c", "property": "relaxed structure and formation energy", "method": {"name": "r²SCAN", "program": "dft", "known_error": "On magnetic metals in our tests, it missed measured formation enthalpies by 0.08 eV per atom and volumes by 2% on average. Its competing phases and elements may have used any of our builds. Put on one zero, their energies agreed within 0.13 meV per atom in nine of ten, but about one magnetic run in fifty ended in another state."}, "notes": ["A learned potential took the relaxation's first steps, and DFT finished it. No distortion of lower symmetry was looked for, except any that an order of spins or orbitals brings, so the crystal may be unstable against one.", "The hull is built from a list of measured and predicted phases of these elements, in the same method. Most of those were relaxed by a learned potential and then loosely by DFT, which in a few left the potential's cell as it was.", "In our tests the cohesive energies of 22 transition metals missed by 0.4 eV per atom on average, and a compound carries its elements' errors in proportion.", "The states at the Fermi level are averaged over about 0.1 eV.", "A label such as Y1 counts that element's sites, in the structure's order.", "The formation energy is relative to hcp Y (ferromagnetic in r²SCAN, unlike the real metal; the moments lower that metal by about 40 meV per Y atom), ferromagnetic bcc Fe and fcc Ag.", "Our list of phases has no other structure of this formula, so none was compared.", "r²SCAN puts the magnetic metals Cr, Fe and Co too low in energy beside many of their compounds, so one that has been made can seem unstable, most of all where that element is among its competing phases. In our tests, the formation energies of CoSb, Co₂P, Zr₂Co, HfCo₂, FeGe, FeSi and Cr₃Si lay about 0.1 to 0.2 eV per atom above measured ones, but those of Pt's alloys with Cr or Fe (CrPt₃, FePt, FePt₃ and Fe₃Pt) lay about as far below.", "r²SCAN can give a metal moments that are too large, or that the real one lacks, and can choose the wrong order."], "values": {"formation_energy_eV_per_atom": -0.019, "energy_above_hull_meV_per_atom": 95, "cohesive_energy_eV_per_atom": 4.02, "band_gap_eV": 0.0, "states_at_fermi_level_per_eV_per_atom": 0.93, "unenhanced_sommerfeld_coefficient_mJ_per_K2_per_mol_of_atoms": 2.19, "density_g_per_cm3": 5.41, "volume_Å3_per_atom": 26.56, "magnetic_order": "antiferromagnetic", "kind_of_order_is_decided_in_this_method": true, "net_moment_μB_per_formula_unit": 0.0, "dimensions_of_bonding": 3, "is_polar": false, "nearest_neighbours_Å": {"Y–Fe": 2.79, "Y–Ag": 3.05}, "neighbours": {"Y1": "2 Fe at 2.79 and 2.83 Å, 2 Ag at 3.05 and 3.36 Å and 8 Y at 3.30 to 3.82 Å", "Y2": "2 Fe at 2.96 and 3.06 Å, 2 Ag at 3.15 and 3.16 Å and 8 Y at 3.43 to 3.82 Å", "Fe": "8 Y at 2.79 to 3.06 Å and 2 Fe at 3.09 Å", "Ag": "8 Y at 3.05 to 3.36 Å"}, "lowest_mixture_of_other_formulas": [{"formula": "Y2Ag", "space_group": "Pnma", "share_of_atoms": 0.5, "formation_energy_eV_per_atom": -0.221, "structure_is_by_analogy": true}, {"formula": "Y", "share_of_atoms": 0.29}, {"formula": "Y6Fe23", "space_group": "Fm-3m", "share_of_atoms": 0.21, "formation_energy_eV_per_atom": -0.017, "structure_is_from": "the Materials Project"}], "energy_above_that_mixture_meV_per_atom": 95}, "structure": {"cell": {"a": 8.52, "b": 12.562, "c": 6.171, "beta": 105.17}, "sites": [["Y", "8f", 0.1009, 0.1746, 0.0386], ["Y", "8f", 0.2106, 0.421, 0.4093], ["Fe", "4e", 0, 0.0014, 0.25], ["Ag", "4e", 0, 0.6268, 0.25]], "relaxed_in": "r²SCAN", "before_relaxation": {"source": "a calculated one from the Alexandria database", "space_group": "C2/c", "cell": {"a": 8.504, "b": 12.358, "c": 6.136, "beta": 105.32}, "sites": [["Y", "8f", 0.102, 0.166, 0.0375], ["Y", "8f", 0.2104, 0.4197, 0.4085], ["Fe", "4e", 0, 0.0018, 0.25], ["Ag", "4e", 0, 0.6288, 0.25]]}}, "run_times": {"relaxation_and_ground_state": ["The learned potential PET-OMat, first guess at the structure, which DFT may not use (12 atoms): 7 s on 4 vCPUs (Intel Xeon).", "r²SCAN single point (12 atoms, 30 k-points, spin-polarised): 36 s on 4 vCPUs (AMD EPYC).", "r²SCAN single point, 20 runs: from 10 s (12 atoms, 160 k-points, light settings) to 2.9 min (24 atoms, 80 k-points, spin-polarised, light settings) on 16 vCPUs (AMD EPYC), summing to 21 min.", "r²SCAN relaxation, 2 runs (spin-polarised): 69 s (12 atoms, 150 k-points, 8 steps) and 78 s (24 atoms, 60 k-points, 7 steps) on 16 vCPUs.", "r²SCAN single point, 4 runs (12 atoms, spin-polarised, light settings): from 35 s to 3.4 min (both of those: 150 k-points) on 16 vCPUs, summing to 6.9 min.", "r²SCAN single point with band energies (24 atoms, 144 k-points, bands at 135 k-points, spin-polarised): 2.2 min on 16 vCPUs (Intel Xeon).", "Together these used 8.8 vCPU-hours."]}}